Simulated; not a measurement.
{"title": "Cr dissolved in RhSi", "series": ["Cr in silicides, between the sites", "Cr in silicides, on a metal's site", "Cr in silicides, on a non-metal's site", "Guests in RhSi, between the sites", "Guests in RhSi, on the Rh site", "Guests in RhSi, on the Si site"], "method": "Plane-wave PAW DFT in our DFT code, in a neutral periodic cell of the ideal crystal, of fixed size, at 0 K, with no zero-point energy or spin–orbit coupling. The learned potential PET-OMat-S 1.0 proposed starting structures, and gives none of the values. r²SCAN relaxed them with quicker settings: a 2×2×2 k-mesh, a smearing of 0.2 eV, coarser grids, larger cores for a host's late metals, and plane waves that fade out around 390 eV. r²SCAN's energies are single points at those structures, on a 6×6×5 mesh (interpolated from a coarser one) with that cutoff at 510 eV and a search for lower electronic and magnetic states, and are extrapolated from a smearing of 0.1 eV to none. PBEsol, RPBE and optB86b-vdW gave single points on the coarse mesh, with spin only where r²SCAN has moments and with those structures stretched to each one's own lattice, and take r²SCAN's correction for the mesh.", "definitions": "A solution energy is that of putting one guest atom in the crystal, and is positive where that costs energy. The guest comes from body-centred cubic Cr, begun antiferromagnetic, whose atoms' moments, in μB, are 2.5 in r²SCAN, 0.0 in PBEsol, 1.4 in RPBE and 0.8 in optB86b-vdW. A removed host atom goes to a reservoir at either of two limits. Each is where the host meets that pure element (face-centred cubic Rh; diamond-cubic Si) or, if that comes first, where the other element's vacancies cost nothing. Each method has its own limits, which are named as in r²SCAN. These are outer bounds, which ignore antisites, the host's other compounds and any that the guest would form. A relaxation volume is by how much the defect would swell the crystal at a fixed shape (which the bulk modulus also assumes), from the cell's pressure. The strain energy is roughly what that swelling would take off the solution energy, and hasn't been taken off. A route's highest saddle includes the making of any vacancy, and so is its activation energy in equilibrium, along its easiest direction. Routes and sites that aren't listed aren't compared, and may be lower.", "known_errors": "These solution energies haven't been checked against measurements. Interstitials' barriers in compounds haven't been checked against measurements. In compounds, activation energies were on average 51% off the measured ones, and 9 of 10 were too high. That misses our mark for the values. In tests, a final mesh 1.6 times as dense moved 9 solution energies by 0.03 eV on average (0.9% of their size, and 0.06 eV at most). Cells of twice the size moved 15 solution energies by 0.05 eV on average (1.4% of their size, and 0.19 eV at most). VASP in our DFT code's place moved 9 solution energies by 0.01 eV on average (0.3% of their size, and 0.03 eV at most).", "doubts": ["Some of these results are doubtful; see the notes after them."], "host": {"name": "RhSi", "structure": "MnP type", "space_group": "Pnma (62)", "r²SCAN lattice constants, Å": [5.545, 3.092, 6.376], "r²SCAN bulk modulus, GPa": 218, "supercell": "96 sites, at least 11.26 Å from their images", "formation energy, eV per atom": {"r²SCAN": -0.85, "PBEsol": -0.89, "RPBE": -0.79, "optB86b-vdW": -0.78}, "r²SCAN mean Bader charges, e": {"Rh": -0.81, "Si": 0.81}, "r²SCAN chemical potentials, in eV from the pure elements'": {"Rh-rich": {"Rh": 0.0, "Si": -1.69}, "Si-rich": {"Rh": -1.69, "Si": 0.0}}}, "sites": {"on the Rh site": {"solution energy, eV": {"against pure Rh": {"r²SCAN": 1.55, "PBEsol": 1.75, "RPBE": 1.52, "optB86b-vdW": 1.64}, "Rh-rich": {"r²SCAN": 1.55, "PBEsol": 1.75, "RPBE": 1.52, "optB86b-vdW": 1.64}, "Si-rich": {"r²SCAN": -0.14, "PBEsol": -0.03, "RPBE": -0.06, "optB86b-vdW": 0.07}}, "agreement": "r²SCAN, PBEsol, RPBE and optB86b-vdW put its value against pure Rh from 1.52 to 1.75 eV, a spread of 15% of r²SCAN's value.", "in r²SCAN": {"guest's nearest atoms' distances, Å": {"Si": [2.46, 2.46, 2.47, 2.5, 2.55, 2.55], "Rh": [2.78, 2.82, 2.93, 2.93, 3.06, 3.06]}, "guest's Bader charge, e": 0.77, "guest's Bader volume, Å³": 10.6, "guest's moment, μB": 2.7, "relaxation volume, Å³": 0.9, "those distances in the perfect crystal, Å": {"Si": [2.41, 2.41, 2.42, 2.47, 2.51, 2.51], "Rh": [2.84, 2.84, 3.01, 3.01, 3.09, 3.09]}, "guest's distance from the site, Å": 0.04, "largest move of a host atom, Å": 0.07, "strain energy of the fixed cell, eV": 0.0, "atoms around the guest (x y z from it, Å)": "Si -1.04 -1.53 1.62; Si -1.04 1.53 1.62; Si -1.83 0.00 -1.66; Si 0.96 0.00 2.31; Si 1.77 -1.59 -0.91; Si 1.77 1.59 -0.91; Rh 2.72 0.00 0.61; Rh -2.75 0.00 0.63; Rh -0.03 -1.51 -2.51; Rh -0.03 1.51 -2.51; Rh 0.00 -3.06 0.06; Rh 0.00 3.06 0.06"}}, "on the Si site": {"solution energy, eV": {"against pure Si": {"r²SCAN": 2.77, "PBEsol": 3.33, "RPBE": 2.76, "optB86b-vdW": 2.99}, "Rh-rich": {"r²SCAN": 1.08, "PBEsol": 1.56, "RPBE": 1.18, "optB86b-vdW": 1.42}, "Si-rich": {"r²SCAN": 2.77, "PBEsol": 3.33, "RPBE": 2.76, "optB86b-vdW": 2.99}}, "agreement": "r²SCAN, PBEsol, RPBE and optB86b-vdW put its value against pure Si from 2.76 to 3.33 eV, a spread of 21% of r²SCAN's value.", "in r²SCAN": {"guest's nearest atoms' distances, Å": {"Rh": [2.51, 2.51, 2.52, 2.55, 2.6, 2.61], "Si": [2.63, 2.63, 3.07, 3.07]}, "guest's Bader charge, e": 0.93, "guest's Bader volume, Å³": 10.4, "guest's moment, μB": 2.94, "relaxation volume, Å³": 3.4, "those distances in the perfect crystal, Å": {"Rh": [2.41, 2.41, 2.42, 2.47, 2.51, 2.51], "Si": [2.66, 2.66, 3.09, 3.09]}, "guest's distance from the site, Å": 0.02, "largest move of a host atom, Å": 0.13, "strain energy of the fixed cell, eV": 0.01, "atoms around the guest (x y z from it, Å)": "Rh -1.05 1.64 1.58; Rh -1.05 -1.64 1.58; Rh 1.81 0.00 -1.74; Rh -1.00 0.00 -2.34; Rh 1.76 1.66 0.95; Rh 1.76 -1.67 0.95; Si -2.03 1.50 -0.72; Si -2.03 -1.51 -0.72; Si 0.01 3.07 -0.02; Si 0.01 -3.07 -0.02"}}, "added, as an interstitial": {"solution energy, eV": {"r²SCAN": 3.25, "PBEsol": 3.47, "RPBE": 3.05, "optB86b-vdW": 3.13}, "agreement": "r²SCAN, PBEsol, RPBE and optB86b-vdW put it from 3.05 to 3.47 eV, a spread of 13% of r²SCAN's value.", "in r²SCAN": {"form": "The guest lies off the sites, 1.87 Å from the nearest.", "guest's nearest atoms' distances, Å": {"Si": [2.23, 2.23, 2.33, 2.38], "Rh": [2.46, 2.46, 2.49, 2.49, 2.51, 2.76]}, "guest's Bader charge, e": 0.6, "guest's Bader volume, Å³": 8.9, "guest's moment, μB": 2.15, "relaxation volume, Å³": 17.4, "atoms around the guest (x y z from it, Å)": "Si 0.26 1.87 -1.20; Si 0.25 -1.87 -1.20; Si -0.58 0.00 2.26; Si 2.37 0.00 -0.20; Rh -1.54 1.79 0.67; Rh -1.54 -1.79 0.67; Rh 1.25 1.77 1.24; Rh 1.25 -1.77 1.24; Rh -1.56 0.00 -1.97; Rh 1.19 0.00 -2.48; Si -3.23 0.00 -0.25", "strain energy of the fixed cell, eV": 0.16}}}, "compared": {"Rh-rich": {"lowest of these sites": {"r²SCAN": "Si site", "PBEsol": "Si site", "RPBE": "Si site", "optB86b-vdW": "Si site"}, "each route's highest saddle over the guest on its lowest site, eV": {"as an interstitial": {"r²SCAN": 2.94, "PBEsol": 2.95, "RPBE": 2.74, "optB86b-vdW": 2.79}, "by Rh vacancies": {"r²SCAN": 6.32, "PBEsol": 5.85, "RPBE": 5.58, "optB86b-vdW": 5.59}}, "lowest of these routes": {"r²SCAN": "as an interstitial", "PBEsol": "as an interstitial", "RPBE": "as an interstitial", "optB86b-vdW": "as an interstitial"}}, "Si-rich": {"lowest of these sites": {"r²SCAN": "Rh site", "PBEsol": "Rh site", "RPBE": "Rh site", "optB86b-vdW": "Rh site"}, "each route's highest saddle over the guest on its lowest site, eV": {"as an interstitial": {"r²SCAN": 4.16, "PBEsol": 4.54, "RPBE": 3.98, "optB86b-vdW": 4.14}, "by Rh vacancies": {"r²SCAN": 4.15, "PBEsol": 3.9, "RPBE": 3.66, "optB86b-vdW": 3.8}}, "lowest of these routes": {"r²SCAN": "by Rh vacancies", "PBEsol": "by Rh vacancies", "RPBE": "by Rh vacancies", "optB86b-vdW": "by Rh vacancies"}}}, "notes_on_the_results": {"doubts": ["The route by Rh vacancies has doubts, which its own record lists."]}, "run_times": ["r²SCAN relaxation of the perfect supercell, in our DFT code (96 atoms): 36 s on 16 vCPUs (AMD EPYC).", "r²SCAN single points at the full cutoff, on the fine mesh with a search for lower electronic states, and on the coarse mesh, in our DFT code, 9 runs (96 to 97 atoms): 26 to 72 s each on one H100.", "single points in PBEsol, RPBE, optB86b-vdW, in our DFT code, 4 runs (96 to 97 atoms): 10 to 98 s each on one H100.", "relaxations of a reference crystal or molecule in each functional, in our DFT code, 8 runs (1 to 8 atoms): 6 to 96 s each on 8 vCPUs (AMD EPYC, AMD EPYC 9755).", "a search for single sites' forms with the learned potential PET-OMat-S 1.0, which only proposes structures, 2 runs (96 atoms): 47 to 57 s each on 4 vCPUs (AMD EPYC).", "r²SCAN relaxations of one site, in our DFT code, 2 runs (96 atoms): 175 to 197 s each on 8 vCPUs (AMD EPYC 9755).", "a search for forms and paths with the learned potential PET-OMat-S 1.0, which only proposes structures (97 atoms): 693 s on 8 vCPUs (AMD EPYC).", "a stretch of the search for the lowest path, which is many r²SCAN relaxations and elastic bands, in our DFT code (97 atoms): 1,172 s on one H100."]}